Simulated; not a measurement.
{"formula": "RbCdZrF7", "space_group": "Cmcm", "property": "Seebeck coefficient against doping and temperature", "of": {"carriers": "electrons"}, "method": {"name": "Boltzmann equation at a constant relaxation time, on r²SCAN's bands with spin–orbit coupling", "program": "The DFT code and BoltzTraP2 26.3.1", "known_error": "In our only tests with gaps over 1 eV in r²SCAN, on three oxides and TiCoSb, whose gaps reach 2.2 eV, it fell short of all 14 measured coefficients, typically by a third. Our checks add no k-points between the lines that a note describes, so a value can occasionally be off by several times what they show, above all where many bands cross near an edge, as in a supercell."}, "notes": ["Each mass is that of one parabolic band with as many electrons and the same conductivity or Seebeck coefficient. The Seebeck mass is null where no such band was found.", "The values without an axis are for grains of all orientations side by side.", "While one sign of carrier conducts, the coefficient depends on how the relaxation time changes with energy, and not on its length. The second set of values has scattering in proportion to the density of states, which in doped crystals missed measurements by more, nearly always falling short, and sometimes had the wrong sign.", "The highest power factor is sought among the dopings of 10¹⁷ to 10²¹ per cm³ that give the coefficient the carriers' own sign, and leave the Fermi level within 0.5 eV of the gap.", "Doping only moves the Fermi level in the static crystal's bands, which is crude at 10²¹ per cm³. Phonon drag and polarons are left out, and whether the crystal can be so doped or so heated isn't calculated.", "The remaining notes are on the crystal's structure and ground state.", "The gap of a halide in r²SCAN is typically 25 to 35% too narrow, by our tests."], "values": {"net_doping_per_cm3": [1e+18, 1e+19, 1e+20, 1e+21], "seebeck_coefficient_microvolt_per_K": {"300 K": [-432, -239, -83, -1], "600 K": [-523, -326, -146, -20], "900 K": [-577, -380, -192, -50]}, "seebeck_coefficient_with_scattering_by_density_of_states_microvolt_per_K": {"300 K": [-387, -197, -54, 29], "600 K": [-474, -278, -105, 17], "900 K": [-528, -331, -146, -8]}, "seebeck_coefficient_by_axis_microvolt_per_K": {"a": {"300 K": [-433, -240, -84, -3], "600 K": [-523, -327, -147, -22], "900 K": [-579, -382, -194, -53]}, "b": {"300 K": [-432, -239, -83, -3], "600 K": [-523, -327, -147, -22], "900 K": [-578, -381, -194, -52]}, "c": {"300 K": [-432, -239, -83, 2], "600 K": [-521, -325, -144, -15], "900 K": [-574, -377, -188, -46]}}, "conductivity_over_relaxation_time_1e18_per_ohm_m_s": {"300 K": [0.044, 0.44, 4.2, 27], "600 K": [0.042, 0.42, 4.1, 23], "900 K": [0.038, 0.38, 3.5, 18]}, "conductivity_over_relaxation_time_by_axis_1e18_per_ohm_m_s": {"a": {"300 K": [0.045, 0.44, 4.3, 29], "600 K": [0.043, 0.43, 4.1, 24], "900 K": [0.039, 0.38, 3.6, 19]}, "b": {"300 K": [0.043, 0.43, 4.1, 28], "600 K": [0.041, 0.41, 4.0, 23], "900 K": [0.037, 0.37, 3.5, 18]}, "c": {"300 K": [0.045, 0.45, 4.3, 25], "600 K": [0.043, 0.43, 4.1, 21], "900 K": [0.038, 0.38, 3.5, 17]}}, "fermi_level_above_the_conduction_band_bottom_eV": {"300 K": [-0.06, 0.0, 0.12, 0.49], "600 K": [-0.18, -0.06, 0.1, 0.42], "900 K": [-0.33, -0.15, 0.06, 0.35]}, "conductivity_mass_in_electron_masses": {"300 K": [0.64, 0.64, 0.67, 1.0], "600 K": [0.66, 0.67, 0.69, 1.2], "900 K": [0.74, 0.75, 0.79, 1.5]}, "seebeck_mass_in_electron_masses": {"300 K": [0.62, 0.62, 0.63, null], "600 K": [0.63, 0.63, 0.63, null], "900 K": [0.64, 0.64, 0.64, 0.57]}, "highest_power_factor_over_relaxation_time_1e10_W_per_m_K2_s": {"300 K": 3.2, "600 K": 8.7, "900 K": 14}, "doping_at_that_power_factor_per_cm3": {"300 K": 4e+19, "600 K": 1e+20, "900 K": 2e+20}, "seebeck_coefficient_at_that_power_factor_microvolt_per_K": {"300 K": -134, "600 K": -138, "900 K": -158}, "gap_of_these_bands_eV": 6.12}, "structure": {"cell": {"a": 6.825, "b": 11.088, "c": 8.524}, "sites": [["Rb", "4a", 0, 0, 0], ["Cd", "4c", 0, 0.3082, 0.25], ["Zr", "4c", 0, 0.6939, 0.25], ["F", "4c", 0, 0.51, 0.25], ["F", "8f", 0, 0.2948, 0.5132], ["F", "8g", 0.1775, 0.8498, 0.25], ["F", "8g", 0.2047, 0.1419, 0.25]], "relaxed_in": "r²SCAN", "starting_structure": "a calculated one from the Materials Project"}, "ground_state": {"method": "r²SCAN", "program": "dft", "energy_above_hull_meV_per_atom": 2, "magnetic_order": "none"}, "notes_on_the_results": {"notes": ["The bands have a gap of 6.12 eV, against a gap of 6.13 eV without spin–orbit coupling.", "Within 0.3 eV of their bottom, the conduction bands have minima at Γ (one valley).", "The sums count the calculated bands' states within 1.2 eV of the band edges, with BoltzTraP2's limit on the Fermi function's argument (fd._FD_XMAX) set to 60. For the second set, our script finds the mean squared velocity at each energy in bins of 0.005 meV, on up to eight randomly shifted k-meshes.", "BoltzTraP2 interpolated the bands from 216 k-points that symmetry leaves distinct, and misses further points near the edges by about 1 meV. The crystal's lattice planes lie up to 8.5 Å apart, so each k-point near a band edge was put on a line of 12 across the zone, at right angles to those planes. As a check, the sums were repeated with lines of half as many, and with a Fourier series that is smoother from one line to the next, each time with other random shifts. That changes the given tables of Seebeck coefficients and conductivities by 5% or less, with a coefficient's size taken as at least 86 μV/K and at most 500. Any that it changes by over 5%, or doesn't give, is null, as is an axis's coefficient wherever its conductivity is. So is any mass or power factor that rests on one, or itself changes by over 10%, or whose best doping isn't settled."]}, "run_times": {"this_property": ["r²SCAN+SOC single point with band energies, 3 runs (20 atoms, 36 k-points): from 15 s (bands at 32 k-points) to 19 s (bands at 53 k-points) on 16 vCPUs, summing to 50 s.", "r²SCAN+SOC single point with band energies (20 atoms, 36 k-points, bands at 157 k-points): 2.3 min on 16 vCPUs (Intel Xeon).", "BoltzTraP2, band interpolation and Boltzmann transport, 3 runs (20 atoms, 22 bands): from 30 s (216 irreducible k-points) to 34 s (123 irreducible k-points) on 4 vCPUs (AMD EPYC), summing to 97 s.", "BoltzTraP2, band interpolation and search for valleys (20 atoms, 22 bands, 65 irreducible k-points): 3 s on 4 vCPUs (AMD EPYC).", "Together these used 56 vCPU-minutes."]}}